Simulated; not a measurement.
{"formula": "CuI", "space_group": "P3m1", "property": "effective masses", "method": {"name": "r²SCAN+rVV10 without spin–orbit coupling or phonons, as the bare bands' conductivity masses, averaged over each edge's carriers at 300 K", "program": "The DFT code and BoltzTraP2 26.3.1", "known_error": "In our tests against HSE06 with spin–orbit coupling, r²SCAN's mean masses were 8% off for the electrons of 12 semiconductors and 13% off for the holes of nine, which were mostly too light."}, "notes": ["A carrier's mass is the harmonic mean over directions.", "The distance to the next band is the least at one k-point, among the states within 0.1 eV of the edge.", "Spin–orbit coupling on its heavy atoms can change the masses markedly.", "Spin–orbit coupling splits a degenerate valence top, and can make the holes' density-of-states mass lighter.", "The remaining notes are on the crystal's structure and ground state.", "r²SCAN binds monovalent Cu in halides too weakly against divalent Cu and the metal, by 0.3 to 0.5 eV for each Cu atom in our tests against measurement. So it makes the real CuCl, CuBr and CuI unstable, and halides with less Cu too stable.", "r²SCAN+rVV10 puts Cu's and Ag's filled d levels too high, so such a compound's gap is typically 1 to 2 eV too narrow, and can close.", "With spin–orbit coupling a gap in r²SCAN+rVV10 is usually too narrow, so it needn't be nearer the real one than the gap without."], "values": {"electron_mass_mₑ": 0.25, "electron_masses_by_direction_mₑ": {"in the ab plane": 0.3, "along c": 0.19}, "electron_density_of_states_mass_mₑ": 0.25, "effective_density_of_conduction_states_at_300_K_per_cm3": 3.1e+18, "conduction_bottom_at": "Γ", "distance_to_the_next_conduction_band_eV": 0.68, "hole_mass_mₑ": 2.4, "hole_masses_by_direction_mₑ": {"in the ab plane": 1.9, "along c": 4.3}, "hole_density_of_states_mass_mₑ": 3.5, "effective_density_of_valence_states_at_300_K_per_cm3": 1.7e+20, "valence_top_at": "Γ", "distance_to_the_next_valence_band_eV": 0.0}, "measured": ["Measured on CuI (F-43m): electron mass 0.3 m_e (quoted handbook value).", "Measured on CuI (γ, zincblende, F-43m): electron mass 0.3 m_e.", "Measured on CuI (F-43m): electron mass 0.3 m_e (from emission band temperature shift, exciton-electron collision emission).", "Measured on CuI (cubic (Td)): electron mass 0.3 m_e (single crystal).", "Measured on CuI (F-43m): hole mass 1.4 m_e (from emission band temperature shift, exciton-electron collision emission).", "Measured on CuI (γ, F-43m): hole mass 1.4 m_e."], "structure": {"cell": {"a": 4.098, "c": 21.589}, "sites": [["Cu", "1a", 0, 0, 0], ["Cu", "1a", 0, 0, 0.3338], ["Cu", "1a", 0, 0, 0.6669], ["Cu", "1b", "1/3", "2/3", 0.2718], ["Cu", "1b", "1/3", "2/3", 0.9379], ["Cu", "1c", "2/3", "1/3", 0.6048], ["I", "1a", 0, 0, 0.2146], ["I", "1a", 0, 0, 0.5477], ["I", "1a", 0, 0, 0.8808], ["I", "1b", "1/3", "2/3", 0.0573], ["I", "1b", "1/3", "2/3", 0.3911], ["I", "1c", "2/3", "1/3", 0.7242]], "relaxed_in": "r²SCAN+rVV10", "starting_structure": "a calculated one from the Materials Project"}, "ground_state": {"method": "r²SCAN+rVV10", "program": "dft", "energy_above_hull_meV_per_atom": 13, "magnetic_order": "none"}, "notes_on_the_results": {"notes": ["Two bands meet at the valence top, to within 5 meV."]}, "run_times": {"this_property": ["r²SCAN+rVV10 single point with band energies (12 atoms, 36 k-points, bands at 28 k-points): 21 s on 4 vCPUs (AMD EPYC).", "r²SCAN+rVV10 single point with band energies, 5 runs (12 atoms, 36 k-points): from 21 s (bands at 98 k-points) to 45 s (bands at 320 k-points) on 16 vCPUs (AMD EPYC), summing to 2.8 min.", "BoltzTraP2, band interpolation and Boltzmann transport (12 atoms, 15 bands, 357 irreducible k-points): 20 s on 4 vCPUs (AMD EPYC).", "Together these used 48 vCPU-minutes."]}}